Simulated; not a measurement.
{"formula": "BaSF6", "space_group": "C2", "property": "Raman spectrum", "method": {"name": "harmonic modes at Γ, from force constants, Born charges and Raman tensors by perturbation theory in r²SCAN, with Placzek's formula for a powder's areas at 532 nm and 300 K, off resonance", "program": "The DFT code, with our own scripts for the modes, their symmetries and their areas", "known_error": "In our tests on 40 insulators, half of 110 measured Raman lines were met within 1.4%, and nine in ten within 7%; the line of largest area was the one that is measured strongest in 8 of 10 crystals (whose spectra we took from memory), and no efficiency was set against a measured one."}, "notes": ["Strongest means of largest area. Widths aren't calculated, and a narrow line may stand taller.", "Only a few kinds of bond are examined in naming a mode's motion, so it may also stretch others.", "Stability away from Γ wasn't calculated.", "The remaining notes are on the crystal's structure and ground state.", "The gap of a halide in r²SCAN is typically 25 to 35% too narrow, by our tests."], "caution": "Some of these results are doubtful; see the notes after them.", "structure": {"cell": {"a": 6.283, "b": 7.353, "c": 5.308, "beta": 100.02}, "sites": [["Ba", "2a", 0, 0, 0], ["S", "2b", 0, 0.5464, 0.5], ["F", "4c", 0.0593, 0.395, 0.7152], ["F", "4c", 0.1763, 0.7127, 0.8575], ["F", "4c", 0.2327, 0.0294, 0.5523]], "relaxed_in": "r²SCAN", "starting_structure": "a calculated one from the Alexandria database"}, "values": {"lines_allowed_by_symmetry": 21, "strongest_line_cm-1": 457, "strongest_line_percent_of_area": 17, "strongest_line_efficiency_1e-9_per_cm_per_sr": 52, "total_efficiency_1e-9_per_cm_per_sr": 310, "lines": [{"frequency_cm-1": 26, "symmetry": "B", "area_percent_of_strongest": null, "kinetic_energy_and_motion": "F 98%; turns SF₄ groups"}, {"frequency_cm-1": 50, "symmetry": "B", "area_percent_of_strongest": null, "kinetic_energy_and_motion": "F 59%, Ba 31%"}, {"frequency_cm-1": 80, "symmetry": "B", "area_percent_of_strongest": 80, "kinetic_energy_and_motion": "F 83%"}, {"frequency_cm-1": 92, "symmetry": "A", "area_percent_of_strongest": 35, "kinetic_energy_and_motion": "F 53%, Ba 36%"}, {"frequency_cm-1": 106, "symmetry": "A", "area_percent_of_strongest": 30, "kinetic_energy_and_motion": "F 92%; turns SF₄ groups"}, {"frequency_cm-1": 109, "symmetry": "B", "area_percent_of_strongest": 15, "kinetic_energy_and_motion": "F 49%, Ba 47%"}, {"frequency_cm-1": 151, "symmetry": "B", "area_percent_of_strongest": 49, "kinetic_energy_and_motion": "F 96%"}, {"frequency_cm-1": 187, "symmetry": "A", "area_percent_of_strongest": 33, "kinetic_energy_and_motion": "F 95%"}, {"frequency_cm-1": 200, "symmetry": "A", "area_percent_of_strongest": 12, "kinetic_energy_and_motion": "F 98%"}, {"frequency_cm-1": 217, "symmetry": "B", "area_percent_of_strongest": 20, "kinetic_energy_and_motion": "F 87%"}, {"frequency_cm-1": 273, "symmetry": "B", "area_percent_of_strongest": 21, "kinetic_energy_and_motion": "F 91%"}, {"frequency_cm-1": 281, "symmetry": "A", "area_percent_of_strongest": 19, "kinetic_energy_and_motion": "F 95%"}, {"frequency_cm-1": 310, "symmetry": "A", "area_percent_of_strongest": 19, "kinetic_energy_and_motion": "F 90%; bends SF₄ groups"}, {"frequency_cm-1": 362, "symmetry": "B", "area_percent_of_strongest": 1, "kinetic_energy_and_motion": "F 75%, S 25%; bends SF₄ groups"}, {"frequency_cm-1": 394, "symmetry": "A", "area_percent_of_strongest": 14, "kinetic_energy_and_motion": "F 99%; bends SF₄ groups"}, {"frequency_cm-1": 404, "symmetry": "B", "area_percent_of_strongest": 2, "kinetic_energy_and_motion": "F 81%, S 18%; stretches S–F antisymmetrically"}, {"frequency_cm-1": 457, "symmetry": "A", "area_percent_of_strongest": 100, "kinetic_energy_and_motion": "F 96%; stretches S–F"}, {"frequency_cm-1": 490, "symmetry": "A", "area_percent_of_strongest": 2, "kinetic_energy_and_motion": "F 83%, S 17%; bends SF₄ groups"}, {"frequency_cm-1": 514, "symmetry": "B", "area_percent_of_strongest": 5, "kinetic_energy_and_motion": "S 56%, F 44%; bends SF₄ groups"}, {"frequency_cm-1": 701, "symmetry": "B", "area_percent_of_strongest": 54, "kinetic_energy_and_motion": "F 56%, S 44%; stretches S–F antisymmetrically"}, {"frequency_cm-1": 755, "symmetry": "A", "area_percent_of_strongest": 89, "kinetic_energy_and_motion": "F 59%, S 41%; stretches S–F"}], "optical_modes_by_where_symmetry_allows_them": {"Raman and infrared": "10A + 11B"}, "mean_electronic_permittivity": 2.43}, "ground_state": {"method": "r²SCAN", "program": "dft", "energy_above_hull_meV_per_atom": 119, "magnetic_order": "none"}, "notes_on_the_results": {"notes": ["Its lines under 50 cm⁻¹ aren't counted among the strongest, in the shares or in the efficiencies. They lie close to the laser's own line, and their areas go nearly as the inverse square of an unsure frequency. As calculated, and in percent of the strongest line above 50 cm⁻¹, those areas are 267 at 26 and 150 at 50 cm⁻¹.", "The line at 755 cm⁻¹ is 89% as strong as the strongest, so a small error could make them change places.", "In the vibration at 457 cm⁻¹, with the largest move of an atom taken as 0.1 Å, the first-order changes of length include −0.03 to +0.10 Å for S–F (1.59 to 1.75 Å long, and changing most at 1.75) and −0.08 to 0.00 Å for Ba–F (2.56 to 3.05 Å long, and changing most at 3.01).", "For the three strongest lines above 50 cm⁻¹, the sites with at least 15% of the kinetic energy are: F3 (92%) in the A line at 457 cm⁻¹; F1 (53%) and S (41%) in the A line at 755 cm⁻¹; F2 (59%) and F3 (17%) in the B line at 80 cm⁻¹. An element's sites are numbered in the structure's order.", "The polar mode at 26 cm⁻¹ is so soft that a small error in the forces would move it far.", "Polar modes are given at their transverse frequencies, with only the Raman area that is scattered within about 15 cm⁻¹ of those. Their longitudinal and oblique waves scatter at other frequencies, up to 804 cm⁻¹, and are left out of the lines, the total and the shares.", "The remaining notes are on the crystal's structure and ground state.", "In a separate calculation of its elastic constants at 0 K, a strain lowered the structure's energy, so it came out mechanically unstable. These values are for it undistorted.", "The crystal's relaxation moved far from the starting structure."]}, "run_times": {"this_property": ["r²SCAN DFPT Γ-point phonons, permittivity and Born charges with their ground state (8 atoms, 81 k-points, further k-points of its own for the field's response): 27 s on 16 vCPUs (Intel Xeon).", "r²SCAN DFPT Raman tensors and χ⁽²⁾ with their ground state (8 atoms, 48 k-points, 4×4×4 k-mesh for the density and further k-points of its own for the field's response): 25 s on 16 vCPUs (Intel Xeon).", "Together these used 14 vCPU-minutes."]}}